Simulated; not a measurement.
{"material": "amorphous Al₄₁Sr₂₃Lu₁₉Hf₁₇ oxynitride with 35% N", "family": "amorphous high-κ oxides", "design": {"base": "Al", "second": "Sr", "second_percent": 23, "third": "Lu", "third_percent": 19, "fourth": "Hf", "fourth_percent": 17, "nitrogen": 35}, "nominal_atomic_percent": {"Al": 18.21, "Hf": 7.55, "Lu": 8.44, "N": 19.45, "O": 36.12, "Sr": 10.22}, "method": "One cell of this glass, which learned potentials quenched from the melt and DFT then relaxed. One cell's values scatter about the glass's. Springs kept the hot anions from pairing. So fast a quench leaves more disorder than a real glass has, and the composition may really crystallise or unmix. VASP then calculated the cells in r²SCAN+rVV10 at one k-point, without spin. A cell counts as relaxed if no force is over 0.15 eV/Å. A learned potential proposes how the ions follow a strain or a field, and directions in which it slides are pinned. That can leave one cell's modulus a fifth too high. The moduli are Voigt's averages, an upper bound. Neighbours are counted within 1.32 times the cation's usual distance to its three nearest anions, and their means are over the cations. The mean bond length averages each kind of bond's median. The formation energy is from the elements' crystals and molecules, whose runs had their own cutoff and k-meshes, with no correction. The electrons' responses are plain r²SCAN's. The spectrum is of independent electrons on a finer mesh, with the empty bands raised by HSE06's shift. Tauc's line is fitted where α is 30,000 to 200,000 per cm, and no gap is given where it ends well below the cells' lowest transitions. The index is at 633 nm, from ε∞ in a finite field, with that spectrum's dispersion.", "check_against_measurements": {"summary": "Against measurements on dense films and bulk glasses of oxides and oxynitrides, this method's mean error, and its root-mean-square error in a change, were: density 1% low and 5% (45 cases); Young's modulus 18% low and 21% (29 cases); index 1% high and 3% (34 cases); dielectric constant κ 3% low and 37% (76 cases); Tauc gap 13% low and 23% (31 cases, and 1 with no value). Over amorphous materials of all sorts, they were 1% high and 2% for 50 bond lengths, and 1% high and 13% for 53 coordination numbers. No formation energy or thermal conductivity was compared.", "properties": {"density": {"bar": "met", "least_change_taken_as_resolved": "12%"}, "Young's modulus": {"bar": "missed, with an error in a change of 21% (23% among films), against a bar of 11% and 64% for predicting no change", "least_change_taken_as_resolved": "26%"}, "refractive index": {"bar": "missed, with an error in a change of 4.1% among films, against a bar of 3.5% and 19% for predicting no change", "least_change_taken_as_resolved": "7%"}, "dielectric constant κ": {"bar": "missed, with an error in a change of 37% (45% among films), against a bar of 15% and 90% for predicting no change", "least_change_taken_as_resolved": "57%"}, "Tauc gap": {"bar": "missed, with an error in a change of 23%, against a bar of 9% and 39% for predicting no change", "least_change_taken_as_resolved": "26%"}, "mean bond length": {"bar": "missed, with an error in a change of 2.7% among films, against a bar of 2% and 22% for predicting no change", "least_change_taken_as_resolved": "4%"}, "mean coordination number": {"bar": "missed, with an error in a change of 13% (15% among films), against a bar of 10% and 69% for predicting no change", "least_change_taken_as_resolved": "17%"}}}, "atoms_in_the_cell": {"Al": 17, "Hf": 8, "Lu": 8, "N": 19, "O": 35, "Sr": 10}, "density_g_per_cm3": 5.808, "youngs_modulus_gpa": 96.8, "mean_coordination": 4.884, "mean_bond_length_angstrom": 2.169, "formation_energy_ev_per_atom": -2.674, "bulk_modulus_gpa": 84.72, "shear_modulus_gpa": 36.959, "failures": [], "structure_from_the_learned_potential": {"cubic_cell_side_angstrom": 11.28, "positions_angstrom": {"Al": [[4.554, 6.384, 8.708], [11.204, 3.507, 1.118], [2.459, 1.081, 8.712], [7.218, 4.621, 3.686], [8.227, 10.802, 6.148], [3.217, 7.193, 11.185], [6.134, 0.922, 1.992], [6.632, 5.152, 9.447], [4.373, 3.281, 2.496], [5.344, 5.03, 0.87], [4.092, 9.361, 9.122], [0.015, 0.966, 3.244], [2.965, 4.017, 10.596], [1.502, 9.725, 10.33], [4.67, 2.949, 8.137], [10.678, 9.531, 4.943], [5.956, 10.194, 4.053]], "Hf": [[9.732, 3.898, 9.084], [9.67, 9.019, 11.225], [7.627, 8.092, 4.956], [5.189, 6.641, 3.529], [7.001, 8.539, 8.488], [8.413, 2.322, 4.476], [5.199, 0.26, 7.042], [0.138, 5.779, 10.894]], "Lu": [[10.914, 0.696, 11.092], [3.885, 4.222, 5.499], [6.862, 5.268, 6.547], [1.466, 10.207, 7.143], [2.301, 5.171, 2.1], [8.579, 10.605, 2.481], [3.345, 1.315, 4.23], [10.431, 1.477, 7.019]], "N": [[4.557, 1.495, 2.525], [3.512, 10.842, 8.056], [1.128, 9.122, 5.344], [2.941, 3.515, 3.714], [3.217, 2.696, 9.276], [6.175, 6.917, 9.458], [10.854, 1.799, 1.657], [5.237, 4.719, 8.076], [0.195, 9.865, 0.321], [9.945, 4.235, 11.115], [7.782, 10.172, 4.503], [3.896, 3.92, 0.826], [7.406, 6.394, 3.947], [5.543, 8.46, 4.219], [5.747, 4.577, 2.62], [7.059, 3.608, 5.217], [3.181, 8.96, 10.69], [6.851, 10.3, 7.259], [1.277, 4.054, 11.219]], "O": [[8.451, 8.713, 1.529], [1.705, 0.303, 10.144], [3.151, 6.649, 3.403], [0.793, 9.116, 8.781], [5.774, 9.726, 9.687], [7.731, 7.385, 6.866], [1.195, 1.058, 7.445], [8.422, 1.27, 6.244], [10.003, 10.365, 6.453], [7.651, 1.378, 2.866], [1.719, 6.786, 0.712], [9.769, 1.811, 9.2], [6.609, 4.565, 11.059], [10.197, 7.137, 0.345], [4.91, 11.256, 5.035], [10.533, 10.581, 3.453], [8.783, 3.936, 3.154], [1.676, 0.43, 3.404], [4.032, 7.927, 7.994], [10.995, 5.694, 8.943], [5.062, 5.95, 5.434], [3.27, 5.82, 9.895], [6.355, 1.294, 0.31], [4.667, 6.718, 0.974], [10.681, 3.554, 7.236], [5.845, 1.663, 8.329], [8.992, 11.025, 0.184], [6.217, 10.476, 2.285], [9.704, 8.051, 4.688], [8.764, 8.833, 9.365], [0.205, 4.808, 2.397], [8.017, 4.651, 8.467], [10.57, 1.91, 4.662], [2.178, 5.209, 6.119], [4.051, 2.295, 6.491]], "Sr": [[10.326, 7.78, 7.637], [3.886, 1.182, 0.117], [7.49, 0.472, 9.613], [1.533, 4.292, 8.079], [8.085, 3.011, 0.956], [3.04, 7.546, 5.705], [0.447, 4.075, 4.709], [6.058, 8.69, 0.585], [9.515, 6.499, 2.558], [1.52, 9.388, 2.562]]}}, "structure_relaxed_by_dft": {"cubic_cell_side_angstrom": 11.256, "positions_angstrom": {"Al": [[4.571, 6.383, 8.783], [11.185, 3.494, 1.125], [2.442, 1.071, 8.66], [7.18, 4.71, 3.671], [8.183, 10.766, 6.102], [3.205, 7.194, 11.222], [6.103, 0.899, 1.992], [6.662, 5.194, 9.568], [4.297, 3.186, 2.462], [5.349, 4.997, 0.989], [4.095, 9.366, 9.112], [0.003, 0.936, 3.245], [2.978, 3.993, 10.573], [1.495, 9.682, 10.331], [4.665, 2.967, 8.139], [10.613, 9.467, 4.944], [5.923, 10.166, 4.041]], "Hf": [[9.754, 3.905, 9.05], [9.672, 9.01, 11.146], [7.547, 8.031, 4.874], [5.112, 6.684, 3.455], [6.948, 8.534, 8.443], [8.432, 2.385, 4.427], [5.193, 0.298, 7.023], [0.198, 5.768, 10.851]], "Lu": [[10.907, 0.705, 11.057], [3.933, 4.227, 5.341], [6.827, 5.261, 6.677], [1.393, 10.177, 7.138], [2.287, 5.1, 2.094], [8.568, 10.604, 2.43], [3.283, 1.258, 4.224], [10.373, 1.478, 6.974]], "N": [[4.475, 1.399, 2.47], [3.503, 10.821, 8.023], [1.079, 9.033, 5.38], [2.839, 3.426, 3.658], [3.186, 2.683, 9.237], [6.182, 6.947, 9.535], [10.796, 1.786, 1.674], [5.252, 4.716, 8.213], [0.212, 9.837, 0.366], [9.973, 4.214, 11.065], [7.749, 10.084, 4.472], [3.95, 3.866, 0.794], [7.313, 6.526, 3.565], [5.416, 8.467, 4.278], [5.59, 4.517, 2.782], [7.206, 3.748, 5.249], [3.181, 8.944, 10.671], [6.818, 10.306, 7.246], [1.324, 4.046, 0.017]], "O": [[8.497, 8.701, 1.487], [1.691, 0.275, 10.081], [3.074, 6.599, 3.451], [0.741, 9.063, 8.806], [5.764, 9.744, 9.683], [7.653, 7.357, 6.82], [1.189, 1.093, 7.383], [8.352, 1.262, 6.148], [9.973, 10.363, 6.441], [7.59, 1.39, 2.893], [1.697, 6.81, 0.76], [9.773, 1.818, 9.155], [6.689, 4.651, 11.202], [10.141, 7.101, 0.189], [4.94, 0.023, 5.022], [10.476, 10.539, 3.482], [8.708, 3.984, 3.062], [1.639, 0.337, 3.397], [4.13, 7.925, 8.006], [11.048, 5.648, 8.899], [5.149, 5.962, 5.417], [3.244, 5.837, 9.926], [6.382, 1.273, 0.315], [4.642, 6.702, 1.083], [10.645, 3.577, 7.162], [5.821, 1.671, 8.361], [8.988, 11.009, 0.15], [6.221, 10.425, 2.271], [9.644, 7.973, 4.743], [8.716, 8.849, 9.294], [0.177, 4.803, 2.39], [8.024, 4.69, 8.553], [10.55, 1.935, 4.64], [2.243, 5.198, 6.076], [4.095, 2.349, 6.471]], "Sr": [[10.283, 7.72, 7.594], [3.96, 1.112, 0.017], [7.492, 0.447, 9.574], [1.562, 4.233, 7.988], [8.129, 2.944, 0.925], [3.094, 7.547, 5.738], [0.445, 4.123, 4.706], [6.134, 8.614, 0.564], [9.505, 6.486, 2.451], [1.507, 9.263, 2.584]]}}, "run_times": ["melt and quench on the learned potential PET-MAD-S 1.6 (with VASP's single points, to correct its pressure), 6 runs (97 to 104 atoms): 8,535 to 11,217 s each on 4 vCPUs (AMD EPYC).", "r²SCAN+rVV10 relaxation in VASP, 6 runs (97 to 104 atoms): 1,278 to 5,784 s each on 16 vCPUs (AMD EPYC, Intel Xeon).", "r²SCAN response to a field in VASP, 4 runs (99 to 104 atoms): 1,609 to 2,867 s each on 16 vCPUs (AMD EPYC, Intel Xeon).", "r²SCAN+rVV10 force constants in VASP, 4 runs (99 to 104 atoms): 974 to 1,330 s each on 16 vCPUs (AMD EPYC).", "r²SCAN+rVV10 elastic constants in VASP, 6 runs (97 to 104 atoms): 1,263 to 3,114 s each on 16 vCPUs (AMD EPYC, Intel Xeon).", "HSE06 levels in VASP, 4 runs (99 to 104 atoms): 453 to 728 s each on 16 vCPUs (AMD EPYC).", "r²SCAN optical spectrum in VASP, 4 runs (99 to 104 atoms): 975 to 1,213 s each on 16 vCPUs (AMD EPYC, Intel Xeon)."]}